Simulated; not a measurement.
{"formula": "KHF2", "space_group": "I4/mcm", "property": "band gap", "method": {"name": "HSE06, without phonons or spin–orbit coupling, but for the values that name the coupling", "program": "dft"}, "values": {"band_gap_eV": 9.4, "gap_type": "direct", "valence_top_at": "Γ", "conduction_bottom_at": "Γ", "least_direct_gap_eV": 9.4, "band_gap_with_spin_orbit_eV": 9.4}, "structure": {"cell": {"a": 5.615, "c": 6.731}, "sites": [["K", "4a", 0, 0, 0.25], ["H", "4d", 0, 0.5, 0], ["F", "8h", 0.1434, 0.6434, 0]], "relaxed_in": "r²SCAN", "starting_structure": "a measured one from the Crystallography Open Database"}, "ground_state": {"method": "r²SCAN", "program": "dft", "energy_above_hull_meV_per_atom": 0, "band_gap_eV": 7.99, "magnetic_order": "none"}, "notes_on_the_results": {"notes": ["Spin–orbit coupling doesn't change the gap in r²SCAN on this structure, and so is taken not to change HSE06's."], "on_the_method": {"known_error": "In our tests on 19 halides to which it gave over 6 eV, HSE06 was 2 eV narrower than the measured gap on average."}}, "run_times": {"this_property": ["HSE06 single point with band energies, 2 runs (8 atoms, 75 k-points): 8 s (bands at 4 k-points) and 10 s (bands at 2 k-points) on 16 vCPUs (AMD EPYC).", "r²SCAN+SOC single point with band energies (8 atoms, 5×5×5 k-mesh, with a search for the band edges over many further k-points): 5 s on 16 vCPUs (AMD EPYC).", "Together these used 6.1 vCPU-minutes.", "Of these, the runs added for a study of the band edges with spin–orbit coupling (methods run: r²SCAN+SOC) used 80 vCPU-seconds.", "A calculation may also rest on runs that weren't added for it."]}}